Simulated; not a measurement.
{"material": "amorphous Si₇₆Y₂₄ oxide", "family": "silicate glasses and oxynitrides", "design": {"base": "Si", "second": "Y", "second_percent": 24, "third": null, "third_percent": 0, "fourth": null, "fourth_percent": 0, "nitrogen": 0}, "nominal_atomic_percent": {"O": 65.28, "Si": 26.39, "Y": 8.33}, "method": "One cell of this glass, which learned potentials quenched from the melt and DFT then relaxed. One cell's values scatter about the glass's. Springs kept the hot anions from pairing. So fast a quench leaves more disorder than a real glass has, and the composition may really crystallise or unmix. VASP then calculated the cells in r²SCAN+rVV10 at one k-point, without spin. A cell counts as relaxed if no force is over 0.15 eV/Å. A learned potential proposes how the ions follow a strain or a field, and directions in which it slides are pinned. That can leave one cell's modulus a fifth too high. The moduli are Voigt's averages, an upper bound. Neighbours are counted within 1.32 times the cation's usual distance to its three nearest anions, and their means are over the cations. The mean bond length averages each kind of bond's median. The formation energy is from the elements' crystals and molecules, whose runs had their own cutoff and k-meshes, with no correction. The electrons' responses are plain r²SCAN's. The spectrum is of independent electrons on a finer mesh, with the empty bands raised by HSE06's shift. Tauc's line is fitted where α is 30,000 to 200,000 per cm, and no gap is given where it ends well below the cells' lowest transitions. The index is at 633 nm, from ε∞ in a finite field, with that spectrum's dispersion.", "check_against_measurements": {"summary": "Against measurements on dense films and bulk glasses of oxides and oxynitrides, this method's mean error, and its root-mean-square error in a change, were: density 1% low and 5% (45 cases); Young's modulus 18% low and 21% (29 cases); index 1% high and 3% (34 cases); dielectric constant κ 3% low and 37% (76 cases); Tauc gap 13% low and 23% (31 cases, and 1 with no value). Over amorphous materials of all sorts, they were 1% high and 2% for 50 bond lengths, and 1% high and 13% for 53 coordination numbers. No formation energy or thermal conductivity was compared.", "properties": {"density": {"bar": "met", "least_change_taken_as_resolved": "12%"}, "Young's modulus": {"bar": "missed, with an error in a change of 21% (23% among films), against a bar of 11% and 64% for predicting no change", "least_change_taken_as_resolved": "26%"}, "refractive index": {"bar": "missed, with an error in a change of 4.1% among films, against a bar of 3.5% and 19% for predicting no change", "least_change_taken_as_resolved": "7%"}, "dielectric constant κ": {"bar": "missed, with an error in a change of 37% (45% among films), against a bar of 15% and 90% for predicting no change", "least_change_taken_as_resolved": "57%"}, "Tauc gap": {"bar": "missed, with an error in a change of 23%, against a bar of 9% and 39% for predicting no change", "least_change_taken_as_resolved": "26%"}, "mean bond length": {"bar": "missed, with an error in a change of 2.7% among films, against a bar of 2% and 22% for predicting no change", "least_change_taken_as_resolved": "4%"}, "mean coordination number": {"bar": "missed, with an error in a change of 13% (15% among films), against a bar of 10% and 69% for predicting no change", "least_change_taken_as_resolved": "17%"}}}, "atoms_in_the_cell": {"O": 64, "Si": 26, "Y": 8}, "density_g_per_cm3": 2.777, "youngs_modulus_gpa": 61.13, "mean_coordination": 4.5, "mean_bond_length_angstrom": 1.83, "formation_energy_ev_per_atom": -3.142, "bulk_modulus_gpa": 40.183, "shear_modulus_gpa": 24.521, "failures": [], "structure_from_the_learned_potential": {"cubic_cell_side_angstrom": 11.429, "positions_angstrom": {"O": [[10.849, 8.944, 2.739], [3.213, 9.322, 0.6], [9.586, 1.692, 8.253], [8.304, 8.136, 3.99], [0.25, 11.217, 4.948], [5.797, 4.948, 7.538], [5.819, 7.121, 3.258], [10.71, 5.421, 6.436], [4.62, 3.531, 9.411], [10.705, 2.334, 3.255], [8.918, 11.09, 6.658], [8.383, 2.263, 2.599], [9.562, 4.621, 3.239], [7.178, 8.923, 1.734], [9.917, 7.839, 7.585], [7.271, 1.722, 7.098], [4.222, 9.152, 7.451], [1.931, 9.225, 9.58], [10.065, 9.435, 0.177], [7.888, 10.659, 11.208], [8.448, 8.489, 9.721], [8.184, 3.941, 8.136], [11.424, 11.368, 7.473], [2.844, 7.18, 10.654], [3.476, 5.939, 4.198], [7.132, 0.233, 2.017], [0.886, 8.192, 0.51], [4.102, 10.715, 5.306], [2.245, 2.387, 8.575], [1.723, 5.303, 0.704], [11.295, 2.238, 6.175], [7.475, 1.938, 9.763], [0.514, 3.938, 9.608], [1.051, 6.923, 7.404], [3.685, 8.511, 3.85], [6.654, 4.963, 10.065], [0.892, 1.298, 10.52], [2.461, 3.948, 2.768], [3.6, 6.854, 1.776], [9.207, 3.603, 0.7], [3.995, 10.831, 2.644], [9.944, 6.254, 9.67], [5.451, 10.56, 0.453], [0.863, 10.937, 1.046], [1.782, 4.205, 5.387], [2.372, 3.149, 11.321], [3.229, 5.356, 8.013], [4.15, 0.419, 7.731], [9.662, 10.717, 9.288], [2.162, 1.087, 6.31], [7.428, 0.702, 4.689], [10.25, 6.946, 1.228], [6.044, 9.629, 3.926], [9.401, 11.235, 3.267], [10.934, 7.83, 5.286], [5.762, 3.165, 0.431], [4.372, 5.285, 11.341], [3.228, 0.474, 0.27], [1.487, 1.845, 1.715], [7.735, 6.534, 8.199], [0.711, 5.693, 3.71], [0.001, 3.824, 1.474], [4.033, 2.992, 6.945], [6.296, 10.725, 6.702]], "Si": [[4.436, 9.945, 3.94], [4.663, 10.554, 6.848], [7.102, 5.095, 8.504], [9.843, 3.343, 2.223], [3.191, 1.674, 7.407], [6.92, 10.352, 1.039], [9.039, 7.252, 8.841], [0.573, 0.8, 6.195], [8.095, 2.343, 8.376], [9.041, 9.794, 10.44], [3.946, 10.673, 1.014], [9.915, 0.148, 7.973], [6.877, 8.381, 3.272], [3.113, 6.089, 0.44], [2.155, 4.993, 4.0], [7.419, 0.359, 6.278], [1.505, 2.717, 10.011], [1.636, 0.772, 0.455], [1.646, 3.589, 1.381], [5.351, 4.179, 10.721], [2.129, 8.661, 11.045], [10.877, 8.471, 1.175], [4.408, 4.229, 7.955], [8.129, 0.787, 3.225], [4.166, 7.072, 3.262], [11.014, 7.016, 6.686]], "Y": [[9.905, 9.675, 4.798], [10.23, 6.718, 3.399], [7.536, 2.146, 0.413], [0.117, 0.38, 2.85], [1.205, 4.604, 7.516], [10.786, 5.195, 11.275], [2.886, 7.747, 8.32], [11.007, 3.857, 4.84]]}}, "structure_relaxed_by_dft": {"cubic_cell_side_angstrom": 11.381, "positions_angstrom": {"O": [[10.841, 8.911, 2.742], [3.125, 9.267, 0.656], [9.592, 1.716, 8.268], [8.272, 8.088, 3.989], [0.247, 11.129, 4.941], [5.805, 4.907, 7.486], [5.783, 7.085, 3.248], [10.657, 5.417, 6.392], [4.591, 3.523, 9.363], [10.672, 2.274, 3.222], [8.918, 11.063, 6.671], [8.354, 2.228, 2.574], [9.517, 4.573, 3.217], [7.168, 8.868, 1.717], [9.862, 7.853, 7.535], [7.307, 1.783, 7.034], [4.236, 9.109, 7.404], [1.948, 9.201, 9.525], [9.958, 9.408, 0.233], [7.833, 10.681, 11.169], [8.375, 8.51, 9.675], [8.217, 3.978, 8.127], [0.047, 11.319, 7.481], [2.839, 7.149, 10.613], [3.457, 5.904, 4.212], [7.052, 0.211, 2.038], [0.812, 8.111, 0.428], [4.12, 10.715, 5.291], [2.224, 2.394, 8.51], [1.708, 5.268, 0.694], [11.218, 2.192, 6.145], [7.41, 1.958, 9.688], [0.505, 3.949, 9.556], [1.042, 6.912, 7.392], [3.658, 8.493, 3.852], [6.621, 4.957, 10.025], [0.852, 1.306, 10.446], [2.471, 3.913, 2.75], [3.553, 6.83, 1.791], [9.172, 3.546, 0.661], [3.964, 10.808, 2.634], [9.905, 6.294, 9.637], [5.398, 10.45, 0.443], [0.833, 10.865, 0.99], [1.767, 4.142, 5.375], [2.368, 3.128, 11.253], [3.225, 5.346, 7.956], [4.135, 0.427, 7.725], [9.669, 10.705, 9.299], [2.169, 1.083, 6.249], [7.425, 0.678, 4.684], [10.159, 6.912, 1.256], [6.028, 9.594, 3.9], [9.357, 11.151, 3.226], [10.916, 7.816, 5.255], [5.747, 3.111, 0.421], [4.364, 5.248, 11.327], [3.2, 0.45, 0.221], [1.482, 1.814, 1.682], [7.682, 6.554, 8.167], [0.707, 5.633, 3.694], [11.379, 3.795, 1.462], [4.032, 2.983, 6.884], [6.302, 10.707, 6.723]], "Si": [[4.423, 9.925, 3.929], [4.668, 10.529, 6.835], [7.09, 5.098, 8.47], [9.805, 3.3, 2.193], [3.183, 1.676, 7.356], [6.868, 10.298, 1.039], [8.985, 7.278, 8.802], [0.585, 0.774, 6.171], [8.101, 2.377, 8.339], [8.985, 9.793, 10.418], [3.899, 10.614, 1.008], [9.922, 0.172, 7.978], [6.852, 8.332, 3.256], [3.101, 6.06, 0.447], [2.149, 4.938, 3.994], [7.423, 0.38, 6.279], [1.49, 2.719, 9.947], [1.61, 0.754, 0.411], [1.641, 3.558, 1.368], [5.333, 4.147, 10.68], [2.093, 8.619, 10.99], [10.805, 8.43, 1.184], [4.402, 4.215, 7.901], [8.089, 0.76, 3.209], [4.132, 7.045, 3.272], [10.967, 7.009, 6.658]], "Y": [[9.838, 9.628, 4.805], [10.18, 6.672, 3.415], [7.512, 2.078, 0.385], [0.133, 0.316, 2.835], [1.191, 4.599, 7.479], [10.733, 5.196, 11.227], [2.899, 7.717, 8.274], [10.932, 3.8, 4.815]]}}, "run_times": ["melt and quench on the learned potential PET-MAD-S 1.6 (with VASP's single points, to correct its pressure), 6 runs (98 atoms): 5,179 to 6,313 s each on 4 vCPUs (AMD EPYC).", "r²SCAN+rVV10 relaxation in VASP, 6 runs (98 atoms): 422 to 1,235 s each on 16 vCPUs (AMD EPYC, Intel Xeon).", "r²SCAN response to a field in VASP, 4 runs (98 atoms): 1,489 to 3,008 s each on 16 vCPUs (AMD EPYC).", "r²SCAN+rVV10 force constants in VASP, 4 runs (98 atoms): 457 to 788 s each on 16 vCPUs (AMD EPYC, Intel Xeon).", "r²SCAN+rVV10 elastic constants in VASP, 6 runs (98 atoms): 714 to 1,422 s each on 16 vCPUs (AMD EPYC, Intel Xeon).", "HSE06 levels in VASP, 4 runs (98 atoms): 164 to 326 s each on 16 vCPUs (AMD EPYC).", "r²SCAN optical spectrum in VASP, 4 runs (98 atoms): 398 to 741 s each on 16 vCPUs (AMD EPYC, Intel Xeon).", "r²SCAN response to a field in VASP (again, by damped steps, as the Born charges had missed their sum rule) (98 atoms): 3,013 s on 16 vCPUs (AMD EPYC)."]}